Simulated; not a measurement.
{"formula": "SmCu2Ge2", "space_group": "I4/mmm", "property": "surface energy and work function", "of": {"face": "(1 0 1)", "terminations": ["Sm, with Cu at 0.95 Å beneath it as cut", "Cu, with Ge at 0.49 Å beneath it as cut"]}, "method": {"name": "r²SCAN on a slab", "program": "our DFT code", "known_error": "In our r²SCAN tests, work functions were 0.2 eV too low on average and up to 0.7 (37 faces of 16 crystals), and five elements' mean surface energies within 21% of measurement; compounds' are untested."}, "notes": ["The surface stress is rough: in our test on one face of a metal, it went from 0.8 to 1.9 N/m with the mesh and the thickness.", "The cut breaks 17.8 Sm–Cu (3.27 Å), 17.8 Sm–Ge (3.15 Å), 8.9 Cu–Cu (2.89 Å) and 8.9 Cu–Ge (2.43 Å) bonds per nm², for the two new faces together.", "The slab's two sides differ, so its energy and stress are their means, and any pair of numbers is in the order of the terminations.", "The slab is bare and stoichiometric. A learned potential (PET-OMat) chose its cut and starting positions, from which r²SCAN relaxed it, with its middle held. A reconstruction may have been missed, and no other thickness was tried.", "The remaining notes are on the crystal's structure and ground state.", "Sm is calculated as trivalent, with its 4f electrons held in the core, so their moment and levels are left out. Its PAW file is pslibrary's, regenerated with an added f projector that was set by agreement with VASP."], "caution": "The crystal's structure or ground state is in some doubt; see the notes after the results.", "values": {"mean_surface_energy_J_per_m2": 1.5, "work_function_eV": [2.3, 4.8], "mean_tensile_surface_stress_averaged_over_directions_N_per_m": 0.8, "outer_atoms_move_out_from_slab_middle_A": [{"Sm": -0.27}, {"Cu": -0.39}]}, "structure": {"cell": {"a": 4.091, "c": 10.205}, "sites": [["Sm", "2a", 0, 0, 0], ["Cu", "4d", 0, 0.5, 0.25], ["Ge", "4e", 0, 0, 0.3782]], "relaxed_in": "r²SCAN", "starting_structure": "a calculated one from the Materials Project", "slab": {"atoms": 20, "thickness_A": 15.2, "surface_cell": {"a": 4.09, "b": 5.87, "gamma": 110.4}}}, "ground_state": {"method": "r²SCAN", "program": "our DFT code", "energy_above_hull_meV_per_atom": 0, "magnetic_order_without_4f_moments": "none"}, "notes_on_the_results": {"notes": ["Another cut of this face gives 1.43 J/m².", "The remaining notes are on the crystal's structure and ground state.", "Learned potentials relaxed some other structures of this formula and put them higher, and DFT didn't calculate them, so one may still be lower."]}, "run_times": {"this_property": ["The learned potential PET-OMat, first guess at the structure, which DFT may not use (5 atoms): 8 s on 4 vCPUs (Intel Xeon).", "The learned potential PET-OMat, screening and relaxations of candidate slabs, 3 runs (at most 112 atoms): from 32 s (1 face) to 1.9 min (13 faces) on 16 vCPUs, summing to 3.2 min.", "Our DFT code, r²SCAN relaxation in a fixed cell (30 atoms, 45 k-points, cell with vacuum, 5 steps): 2.5 min on 4 vCPUs (AMD EPYC 9R45).", "Our DFT code, r²SCAN relaxation in a fixed cell, 4 runs (cell with vacuum): from 18 s (15 atoms, 81 k-points, 4 steps) to 2.6 min (40 atoms, 35 k-points, 5 steps) on 16 vCPUs, summing to 4.3 min.", "Our DFT code, r²SCAN single point, 5 runs: from 57 s (10 atoms, 1,274 k-points) to 3.4 min (40 atoms, 70 k-points, cell with vacuum) on 16 vCPUs, summing to 9.8 min.", "Our DFT code, r²SCAN single point, 5 runs: from 66 s (5 atoms, 2,548 k-points) to 2.9 min (5 atoms, 2,450 k-points) on 4 vCPUs (Intel Xeon), summing to 8.7 min.", "Together these used 5.4 vCPU-hours.", "These runs were for 5 cuts of its faces together."]}}